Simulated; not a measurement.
{"formula": "C10H2F4", "space_group": "P2_1/c", "property": "Bader charges", "method": {"name": "r²SCAN+rVV10, with Bader's analysis of an all-electron density by linearised augmented plane waves (LAPW), on the structure that was relaxed by PAW", "program": "dft", "known_error": "We give no figure for the error by LAPW, which is used since the crystal has a C–C bond under 1.3 Å. How the electrons of a short C–C bond, triple or double, are divided between its two carbons is sensitive to the method and the basis, so those carbons' own charges are less sure than an element's mean."}, "notes": ["Sites are numbered by element in the order of the structure's list, and are given only where an element's atoms differ by 0.05 e or more.", "A Bader charge is not an oxidation state: in a salt it's usually smaller, and in an alloy it also counts how the atoms share the space.", "Our own script averages the atoms' charges, and gives any maximum of the density on a bond between two like atoms of a non-metal or metalloid to those atoms.", "The remaining notes are on the crystal's structure and ground state.", "In a crystal of molecules, the gap in r²SCAN+rVV10 was typically 35 to 45% narrower than by G₀W₀ in our tests."], "structure": {"cell": {"a": 6.003, "b": 11.406, "c": 5.562, "beta": 101.17}, "sites": [["C", "4e", 0.0845, 0.1016, 0.1185], ["C", "4e", 0.1126, 0.5524, 0.3249], ["C", "4e", 0.1937, 0.0505, 0.9486], ["C", "4e", 0.2238, 0.6032, 0.1495], ["C", "4e", 0.3221, 0.6464, 0.0018], ["H", "4e", 0.4084, 0.686, 0.8724], ["F", "4e", 0.17, 0.1989, 0.232], ["F", "4e", 0.3806, 0.1008, 0.9006]], "relaxed_in": "r²SCAN+rVV10", "starting_structure": "a measured one from the Crystallography Open Database"}, "values": {"mean_charges_e": {"C": 0.23, "H": 0.21, "F": -0.67}, "charges_of_unlike_sites_e": {"C1": 0.64, "C2": 0.14, "C3": 0.63, "C4": -0.3, "C5": 0.03}, "mean_basin_volumes_Å3": {"C": 11.6, "H": 5.3, "F": 14.8}}, "ground_state": {"method": "r²SCAN+rVV10", "program": "dft", "energy_above_hull_meV_per_atom": 579, "magnetic_order": "none"}, "notes_on_the_results": {"notes": ["The remaining notes are on the crystal's structure and ground state.", "Its volume ends 6% smaller than in the measured structure from which it began. The calculation leaves out thermal and zero-point expansion."]}, "run_times": {"this_property": ["r²SCAN+rVV10 all-electron LAPW single point with Bader charges (32 atoms, 120 k-points): 2.6 min on 16 vCPUs (Intel Xeon)."]}}